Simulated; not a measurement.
{"material": "amorphous SiO₂/largely crystalline HfO₂ with an oxide layer of 75% Ba and 25% Cs", "family": "dipole layers between amorphous silica and largely crystalline hafnia", "design": {"dopant": "Ba", "codopant": "Cs", "share": 25}, "added_cations_1e14_per_cm2": {"Ba": 5.44, "Cs": 1.81}, "method": "Learned potentials made this structure. NEP89 quenched the two films, and PET-MAD relaxed them, and then, with every mass set to 25 u, melted the middle of the stack at 5000 K, held it at 3200 K for 4.5 ps, cooled it to 1400 K in 9 ps and then to 100 K, and relaxed it. r²SCAN at 500 eV (PAW, Γ point, dipole correction) then relaxed it for up to 12 steps, towards 0.12 eV/Å. Atoms tagged 0 stayed where the potentials put them, and those tagged 2 moved as one body. The undoped stacks' and crystalline oxides' values were calculated beforehand in the DFT code, with the same PAW files. A threshold shift is the vacuum step of a blank, which is the same stack with a layer of HfO₂, less this stack's.", "check_against_measurements": "This method missed its check: for six elements, differences between mean shifts were 0.32 V off, where 0.25 was allowed and predicting no change gives 0.44. That supports a large change's direction, and not its size. The other quantities are unchecked. No measured shift was compared for Ba. No measured shift was compared for Cs.", "limits": "There is no silicon channel, gate metal or fixed charge, and the layer was put at the interface by hand. The potentials have no explicit long-range electrostatics. PET-MAD's energies favour large dipoles more than r²SCAN's do, so it probably exaggerates differences between layers. The slab's free faces can set its gap. The melt's height is fixed by an assumed volume for each oxide, which the added thickness mostly repeats.", "note": "This is one small glass. Its step scatters from glass to glass by 0.6 to 1.2 V, depending on the layer, so only the mean of many is a prediction. A state's shares are as the DFT code divides it among the atoms, and another division would give other shares.", "zero_of_the_shifts": "The blank only adds HfO₂ to HfO₂, which should shift nothing, yet its vacuum step lies 0.26 ± 0.05 V from that of the stack with no layer, for an unknown cause. So the zero of these shifts is unsure by about that much, and those from the blank were mostly more negative than the measured ones.", "threshold_shift_of_all_cells_V": {"mean": -1.542, "standard_error": 0.089, "cells": 127, "mean_from_the_stack_with_no_layer": -1.273}, "r2SCAN": {"vacuum_step_hafnia_less_silica_eV": -1.269, "slab_gap_eV": 4.043, "highest_filled_state_shares": {"O": 0.94, "Si": 0.0, "Hf": 0.03, "Cs": 0.01, "Ba": 0.02}, "lowest_empty_state_shares": {"O": 0.57, "Si": 0.01, "Hf": 0.19, "Cs": 0.06, "Ba": 0.16}, "threshold_shift_V": -0.522, "largest_force_left_eV_per_angstrom": 0.084, "dopants": {"Ba": {"effective_coordination_number": 5.72, "oxygen_bond_angstrom": 2.739, "share_of_its_oxygens_on_Si": 0.23, "share_of_its_oxygens_on_Hf": 0.8}, "Cs": {"effective_coordination_number": 6.97, "oxygen_bond_angstrom": 3.239, "share_of_its_oxygens_on_Si": 0.64, "share_of_its_oxygens_on_Hf": 0.36}}, "Si_O_Si_bridges": 47, "oxygens_on_one_Si": 3, "O_O_bonds": 0}, "structure_from_the_learned_potentials": {"cell_angstrom": [10.5, 10.5, 30.0], "elements": "O O Si O Si O Si O O O O Si O Si O O Si O O O O O O Si O O O O Si O O O Si Si Si O O Si O O Si O Si O O Si Si O O Si O Si Si O Si Si O O O O O O O O O O O Si O O Si Si Hf O O Hf O Hf Hf O O O O O O Hf O Hf O O O O O Hf Hf O Hf Hf O O Hf Hf O O Hf Hf Hf O O Hf O Hf O O O O O O Hf Hf O O O Hf O Hf O O O O O O O O O O O O Hf O O O Hf Hf Cs Ba O Ba Ba O O Ba O O O O Ba Ba Cs", "tags": "111000110001001010101111110011110111101001001100010100001011100110110101222222112212222211212222122111211211212111222212121211211121111121121121111111111111111", "positions_angstrom": [[6.956, 2.552, 10.396], [3.401, 5.558, 9.936], [0.64, 6.306, 10.906], [10.055, 2.446, 9.016], [4.059, 4.326, 6.066], [10.076, 6.903, 7.857], [3.394, 6.316, 11.342], [8.12, 1.224, 12.564], [9.13, 8.247, 5.979], [6.52, 6.773, 7.82], [8.006, 0.011, 5.911], [4.486, 8.958, 10.621], [5.602, 4.932, 6.0], [1.937, 6.441, 5.758], [1.157, 7.405, 9.823], [5.473, 0.71, 6.648], [6.296, 5.433, 12.067], [7.048, 4.171, 8.052], [7.212, 6.833, 12.201], [9.766, 10.467, 7.764], [8.813, 0.681, 10.304], [5.689, 8.07, 10.048], [3.851, 9.721, 9.362], [3.072, 0.656, 9.429], [4.788, 3.452, 9.384], [9.835, 6.922, 11.672], [3.003, 5.303, 5.22], [2.064, 6.485, 7.383], [9.031, 10.337, 12.74], [9.352, 3.212, 11.254], [1.99, 3.338, 9.431], [6.707, 4.457, 13.22], [3.913, 1.186, 6.492], [8.388, 7.602, 11.353], [6.354, 3.79, 9.519], [4.924, 9.95, 11.858], [1.887, 6.07, 11.988], [9.46, 9.825, 6.274], [6.518, 5.086, 10.495], [7.665, 1.368, 8.105], [1.809, 9.397, 6.015], [8.143, 7.697, 9.76], [6.841, 5.403, 6.997], [6.835, 9.361, 8.024], [8.306, 9.08, 12.011], [0.396, 3.251, 10.232], [6.793, 7.977, 8.879], [0.389, 10.054, 5.49], [3.007, 0.001, 5.783], [4.108, 0.91, 12.143], [3.948, 2.685, 5.774], [3.338, 4.149, 9.093], [1.074, 7.456, 8.218], [0.328, 6.162, 5.453], [9.141, 1.09, 8.78], [9.542, 6.713, 6.331], [1.08, 2.405, 11.538], [3.537, 4.511, 7.546], [3.865, 1.448, 10.615], [4.769, 1.824, 13.217], [0.272, 4.904, 10.262], [3.166, 1.264, 7.938], [1.465, 8.93, 7.578], [0.063, 0.016, 12.296], [3.458, 7.923, 11.285], [2.218, 7.992, 5.253], [2.568, 0.459, 12.616], [8.298, 2.035, 11.124], [8.254, 5.712, 6.218], [1.6, 0.337, 10.083], [6.946, 0.243, 7.154], [1.31, 0.812, 11.633], [9.834, 8.816, 24.343], [2.83, 2.319, 22.774], [8.079, 4.723, 24.77], [8.083, 0.909, 23.254], [9.829, 2.321, 22.771], [4.581, 0.909, 23.258], [6.538, 10.244, 17.267], [7.472, 8.748, 19.964], [2.831, 7.567, 22.758], [1.082, 9.961, 24.775], [0.789, 9.257, 17.428], [8.085, 9.965, 24.776], [9.833, 5.04, 22.955], [6.333, 8.818, 24.347], [6.331, 10.294, 22.965], [1.084, 6.154, 23.238], [8.142, 0.925, 16.694], [8.084, 6.25, 21.055], [4.579, 9.964, 24.78], [9.588, 3.34, 19.235], [9.837, 7.567, 22.755], [2.833, 3.572, 24.356], [6.332, 3.576, 24.351], [8.08, 2.279, 24.727], [2.974, 1.465, 20.396], [9.831, 3.573, 24.353], [9.834, 10.294, 22.959], [4.556, 6.222, 21.142], [9.607, 9.653, 16.125], [9.864, 7.273, 20.497], [4.584, 2.277, 24.731], [7.876, 8.828, 16.741], [6.313, 7.176, 20.481], [1.082, 0.908, 23.253], [9.637, 1.912, 20.553], [1.002, 1.269, 21.024], [1.082, 7.518, 24.713], [4.516, 7.284, 17.371], [1.083, 4.717, 24.771], [1.151, 7.133, 16.956], [5.66, 6.748, 15.871], [4.957, 8.723, 20.645], [6.332, 5.04, 22.95], [8.085, 7.525, 24.709], [6.328, 2.32, 22.771], [2.834, 5.037, 22.957], [3.096, 7.738, 20.629], [8.083, 6.158, 23.236], [10.29, 9.111, 20.43], [4.584, 4.721, 24.772], [5.936, 6.35, 18.711], [2.832, 8.816, 24.346], [1.383, 5.234, 16.669], [9.516, 2.199, 17.243], [1.078, 2.274, 24.728], [2.517, 9.59, 20.25], [4.928, 9.108, 17.752], [6.254, 0.879, 18.913], [6.334, 7.57, 22.757], [5.585, 0.221, 15.652], [7.93, 1.057, 21.146], [3.55, 3.227, 19.943], [0.19, 1.034, 16.138], [9.745, 0.797, 18.914], [4.586, 7.524, 24.709], [4.734, 0.95, 21.172], [6.346, 10.297, 20.535], [2.832, 10.292, 22.962], [10.249, 6.759, 18.607], [1.171, 6.52, 21.071], [4.583, 6.156, 23.236], [0.9, 10.134, 19.17], [3.608, 4.631, 14.74], [8.068, 6.115, 17.03], [8.693, 3.654, 16.266], [5.91, 3.536, 20.435], [1.58, 4.601, 19.135], [2.262, 1.109, 18.566], [10.206, 7.731, 15.688], [2.927, 0.018, 16.182], [8.869, 9.991, 14.291], [4.671, 5.868, 12.262], [2.857, 6.977, 18.763], [2.921, 7.765, 16.157], [6.842, 2.333, 14.613], [6.224, 8.564, 14.152], [10.145, 4.594, 13.867]]}, "structure_after_r2SCAN": {"cell_angstrom": [10.5, 10.5, 30.0], "elements": "O O Si O Si O Si O O O O Si O Si O O Si O O O O O O Si O O O O Si O O O Si Si Si O O Si O O Si O Si O O Si Si O O Si O Si Si O Si Si O O O O O O O O O O O Si O O Si Si Hf O O Hf O Hf Hf O O O O O O Hf O Hf O O O O O Hf Hf O Hf Hf O O Hf Hf O O Hf Hf Hf O O Hf O Hf O O O O O O Hf Hf O O O Hf O Hf O O O O O O O O O O O O Hf O O O Hf Hf Cs Ba O Ba Ba O O Ba O O O O Ba Ba Cs", "tags": "111000110001001010101111110011110111101001001100010100001011100110110101222222112212222211212222122111211211212111222212121211211121111121121121111111111111111", "positions_angstrom": [[6.928, 2.541, 10.382], [3.428, 5.583, 9.928], [0.636, 6.308, 10.914], [10.055, 2.446, 9.016], [4.059, 4.326, 6.066], [10.076, 6.903, 7.857], [3.41, 6.303, 11.353], [8.058, 1.221, 12.55], [9.13, 8.247, 5.979], [6.52, 6.773, 7.82], [8.006, 0.011, 5.911], [4.47, 8.97, 10.629], [5.602, 4.932, 6.0], [1.937, 6.441, 5.758], [1.168, 7.393, 9.822], [5.473, 0.71, 6.648], [6.304, 5.401, 12.072], [7.048, 4.171, 8.052], [7.212, 6.809, 12.214], [9.766, 10.467, 7.764], [8.802, 0.685, 10.299], [5.679, 8.101, 10.039], [3.773, 9.695, 9.38], [3.008, 0.638, 9.419], [4.778, 3.454, 9.386], [9.837, 6.947, 11.675], [3.003, 5.303, 5.22], [2.064, 6.485, 7.383], [8.948, 10.327, 12.743], [9.324, 3.199, 11.251], [1.971, 3.384, 9.441], [6.747, 4.406, 13.199], [3.913, 1.186, 6.492], [8.373, 7.594, 11.356], [6.343, 3.792, 9.513], [4.894, 9.997, 11.846], [1.893, 6.051, 11.979], [9.46, 9.825, 6.274], [6.516, 5.079, 10.495], [7.665, 1.368, 8.105], [1.809, 9.397, 6.015], [8.131, 7.666, 9.76], [6.841, 5.403, 6.997], [6.835, 9.361, 8.024], [8.265, 9.082, 11.969], [0.368, 3.263, 10.241], [6.793, 7.977, 8.879], [0.389, 10.054, 5.49], [3.007, 0.001, 5.783], [4.034, 0.931, 12.113], [3.948, 2.685, 5.774], [3.334, 4.163, 9.099], [1.074, 7.456, 8.218], [0.328, 6.162, 5.453], [9.141, 1.09, 8.78], [9.542, 6.713, 6.331], [1.058, 2.41, 11.537], [3.537, 4.511, 7.546], [3.791, 1.455, 10.586], [4.647, 1.906, 13.157], [0.23, 4.915, 10.277], [3.166, 1.264, 7.938], [1.465, 8.93, 7.578], [-0.002, 0.045, 12.352], [3.499, 7.911, 11.354], [2.218, 7.992, 5.253], [2.513, 0.435, 12.584], [8.263, 2.03, 11.118], [8.254, 5.712, 6.218], [1.522, 0.343, 10.069], [6.946, 0.243, 7.154], [1.24, 0.81, 11.628], [9.46, 8.665, 24.386], [2.456, 2.168, 22.817], [7.705, 4.572, 24.812], [7.708, 0.757, 23.297], [9.454, 2.17, 22.814], [4.207, 0.757, 23.3], [6.159, 10.111, 17.264], [7.015, 8.632, 19.848], [2.456, 7.415, 22.8], [0.708, 9.809, 24.818], [0.367, 9.117, 17.486], [7.711, 9.814, 24.818], [9.458, 4.888, 22.998], [5.958, 8.666, 24.39], [5.956, 10.142, 23.008], [0.709, 6.003, 23.28], [7.829, 0.75, 16.784], [7.693, 6.132, 21.085], [4.204, 9.813, 24.823], [9.249, 3.206, 19.288], [9.463, 7.416, 22.798], [2.458, 3.421, 24.398], [5.957, 3.424, 24.393], [7.705, 2.128, 24.769], [2.583, 1.281, 20.437], [9.456, 3.422, 24.396], [9.459, 10.142, 23.002], [4.188, 6.06, 21.171], [9.239, 9.554, 16.158], [9.499, 7.084, 20.545], [4.209, 2.126, 24.774], [7.449, 8.692, 16.607], [5.924, 7.06, 20.49], [0.708, 0.756, 23.296], [9.257, 1.78, 20.606], [0.613, 1.102, 21.067], [0.707, 7.367, 24.756], [4.118, 7.128, 17.374], [0.708, 4.566, 24.814], [0.762, 7.003, 16.991], [5.254, 6.589, 15.869], [4.562, 8.585, 20.704], [5.958, 4.889, 22.992], [7.71, 7.373, 24.751], [5.953, 2.168, 22.813], [2.459, 4.886, 23.0], [2.719, 7.564, 20.671], [7.708, 6.006, 23.278], [9.844, 8.928, 20.452], [4.209, 4.57, 24.814], [5.535, 6.21, 18.732], [2.457, 8.664, 24.388], [1.024, 5.114, 16.677], [9.18, 2.071, 17.317], [0.703, 2.123, 24.77], [2.104, 9.406, 20.313], [4.56, 8.952, 17.717], [5.83, 0.743, 18.919], [5.96, 7.419, 22.799], [5.255, 0.132, 15.646], [7.554, 0.903, 21.178], [3.139, 3.044, 19.96], [-0.137, 0.939, 16.207], [9.373, 0.672, 18.976], [4.211, 7.372, 24.751], [4.354, 0.815, 21.208], [5.96, 10.177, 20.543], [2.457, 10.14, 23.004], [9.888, 6.593, 18.649], [0.812, 6.353, 21.109], [4.208, 6.005, 23.279], [0.49, 9.97, 19.24], [3.277, 4.474, 14.579], [7.686, 6.007, 17.052], [8.327, 3.511, 16.346], [5.474, 3.419, 20.496], [1.207, 4.462, 19.15], [1.884, 0.914, 18.609], [9.805, 7.596, 15.732], [2.552, -0.138, 16.238], [8.706, 9.96, 14.284], [4.679, 5.823, 12.277], [2.489, 6.822, 18.788], [2.513, 7.683, 16.207], [6.676, 2.215, 14.609], [5.972, 8.411, 14.177], [9.808, 4.628, 13.909]]}, "run_times": ["melt and quench of 2 cells with the learned potential PET-MAD, 64 runs (159 atoms): 1,975 to 6,452 s each on 4 vCPUs (AMD EPYC, Intel Xeon).", "r²SCAN relaxation, 127 runs (159 atoms): 155 to 1,009 s each on 16 vCPUs (AMD EPYC, Intel Xeon).", "HSE06 single point, 4 runs (159 atoms): 439 to 896 s each on 16 vCPUs (AMD EPYC, Intel Xeon).", "r²SCAN relaxation (159 atoms): 468 s on 16 vCPUs (AMD EPYC)."]}